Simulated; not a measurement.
{"formula": "Mg2Sn2AsP3", "space_group": "C2", "property": "quasiparticle band gap", "method": {"name": "G₀W₀ from r²SCAN, without phonons or spin–orbit coupling, but for the values that name the coupling", "program": "dft", "known_error": "In our tests on 16 semiconductors with heavy atoms, none an oxide, G₀W₀ from r²SCAN missed the measured band gap by 0.2 eV on average without spin–orbit coupling, and by 0.13 with it."}, "notes": ["For the gap with spin–orbit coupling, each band edge is moved as the coupling moves it in r²SCAN.", "The DFT code gives the quasiparticle levels, and our own scripts extrapolate them in plane waves and k-points and interpolate them onto a denser mesh of k-points."], "structure": {"cell": {"a": 12.981, "b": 5.911, "c": 5.949, "beta": 117.08}, "sites": [["Mg", "4c", 0.129, 0, 0.871], ["Sn", "4c", 0.1257, 0.4899, 0.3791], ["As", "2a", 0, 0.7481, 0], ["P", "2b", 0, 0.2456, 0.5], ["P", "4c", 0.2496, 0.2421, 0.2555]], "relaxed_in": "r²SCAN+rVV10", "starting_structure": "a calculated one from the Open Quantum Materials Database"}, "values": {"band_gap_eV": 2.11, "gap_type": "direct", "valence_top_at": "Γ", "conduction_bottom_at": "Γ", "least_direct_gap_eV": 2.11, "numerical_error_eV": 0.06, "quasiparticle_weight_at_valence_top": 0.75, "quasiparticle_weight_at_conduction_bottom": 0.78, "gap_between_the_same_states_in_r²SCAN_eV": 1.6, "gap_between_the_same_states_with_bare_exchange_eV": 7.0, "band_gap_with_spin_orbit_eV": 2.09, "least_direct_gap_with_spin_orbit_eV": 2.09}, "ground_state": {"method": "r²SCAN+rVV10", "program": "dft", "energy_above_hull_meV_per_atom": 2, "band_gap_eV": 1.57, "band_gap_with_spin_orbit_eV": 1.55, "magnetic_order": "none"}, "notes_on_the_results": {"notes": ["G₀W₀ starts from r²SCAN without rVV10, whose gap on this structure is 1.60 eV.", "On 32 k-points, with the screening and the empty bands cut off at 100 eV, G₀W₀'s gap is an unconverged 2.09 eV. Extrapolating the mesh, from 16 and 32 points, changes that by +0.03 eV. Extrapolating the basis, by runs with harder PAW files and cutoffs of up to 260 eV on a coarser mesh, and by a remainder that is fitted to higher cutoffs in small cells, changes it by −0.01 eV. The numerical error is about ±0.06 eV, mostly from the basis.", "Spin–orbit coupling changes r²SCAN's gap by under 0.02 eV."]}, "run_times": {"this_property": ["G₀W₀@r²SCAN quasiparticle energies with their ground state, 5 runs (8 atoms): from 16 s (4 k-points, 544 bands, 105 eV screening cutoff) to 62 s (32 k-points, 500 bands, 100 eV screening cutoff) on 4 vCPUs (AMD EPYC), summing to 2.6 min.", "G₀W₀@r²SCAN quasiparticle energies with their ground state (8 atoms, 4 k-points, 1,982 bands, 260 eV screening cutoff): 34 s on 16 vCPUs (Intel Xeon).", "r²SCAN+rVV10 single point with band energies (8 atoms, 48 k-points, bands at 12 k-points): 5 s on 4 vCPUs (AMD EPYC 9R45).", "r²SCAN single point, 2 runs (8 atoms): 9 s (48 k-points) and 20 s (200 k-points) on 4 vCPUs (AMD EPYC).", "r²SCAN single point with band energies, 2 runs (8 atoms, 48 k-points): 12 s (bands at 20 k-points) and 25 s (bands at 106 k-points) on 4 vCPUs (AMD EPYC).", "r²SCAN+SOC single point with band energies (8 atoms, 48 k-points, with a search for the band edges over many further k-points): 19 s on 16 vCPUs (AMD EPYC).", "Together these used 29 vCPU-minutes."]}}